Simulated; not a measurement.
{"formula": "Pd2Zn5", "space_group": "P4/mbm", "property": "relaxed structure and formation energy", "method": {"name": "r²SCAN", "program": "dft", "known_error": "On alloys and other crystals with few anions or none in our tests, it missed measured formation enthalpies by 0.05 eV per atom and volumes by 1.5% on average. Its competing phases and elements may have used any of our builds. Put on one zero, their energies agreed within 0.13 meV per atom in nine of ten, but about one magnetic run in fifty ended in another state."}, "notes": ["A learned potential took the relaxation's first steps, and DFT finished it. No distortion of lower symmetry was looked for, except any that an order of spins or orbitals brings, so the crystal may be unstable against one.", "The hull is built from a list of measured and predicted phases of these elements, in the same method. Most of those were relaxed by a learned potential and then loosely by DFT, which in a few left the potential's cell as it was.", "In our tests the cohesive energies of 22 transition metals missed by 0.4 eV per atom on average, and a compound carries its elements' errors in proportion.", "The states at the Fermi level are averaged over about 0.1 eV.", "A label such as Zn1 counts that element's sites, in the structure's order.", "The formation energy is relative to fcc Pd (ferromagnetic in r²SCAN, unlike the real metal; the moments lower that metal by about 10 meV per Pd atom) and hcp Zn."], "values": {"formation_energy_eV_per_atom": -0.326, "energy_above_hull_meV_per_atom": 82, "cohesive_energy_eV_per_atom": 2.55, "band_gap_eV": 0.0, "states_at_fermi_level_per_eV_per_atom": 0.36, "unenhanced_sommerfeld_coefficient_mJ_per_K2_per_mol_of_atoms": 0.85, "density_g_per_cm3": 8.58, "volume_Å3_per_atom": 14.92, "magnetic_order": "none", "dimensions_of_bonding": 3, "is_polar": false, "nearest_neighbours_Å": {"Zn–Zn": 2.62, "Pd–Zn": 2.64}, "neighbours": {"Pd": "10 Zn (2 at 2.64, 4 at 2.65 and 4 at 2.69 Å) and 2 Pd at 2.73 Å", "Zn1": "6 Zn (4 at 2.62 and 2 at 2.73 Å) and 4 Pd at 2.64 Å", "Zn2": "6 Zn at 2.62 to 2.92 Å and 4 Pd (2 at 2.65 and 2 at 2.69 Å)"}, "lowest_mixture_of_other_formulas": [{"formula": "PdZn3", "space_group": "I4/mmm", "share_of_atoms": 0.857, "formation_energy_eV_per_atom": -0.376, "structure_is_from": "the Materials Project"}, {"formula": "PdZn", "space_group": "P4/mmm", "share_of_atoms": 0.143, "formation_energy_eV_per_atom": -0.596, "structure_is_from": "the Materials Project"}], "energy_above_that_mixture_meV_per_atom": 82}, "structure": {"cell": {"a": 8.741, "c": 2.733}, "sites": [["Pd", "4g", 0.1827, 0.6827, 0], ["Zn", "2c", 0, 0.5, 0.5], ["Zn", "8j", 0.0582, 0.2054, 0.5]], "relaxed_in": "r²SCAN", "before_relaxation": {"source": "a guess, made by putting other elements into another crystal's structure, and relaxing or resizing it with learned potentials", "space_group": "P4/mbm", "cell": {"a": 8.717, "c": 2.732}, "sites": [["Pd", "4g", 0.1801, 0.6801, 0], ["Zn", "2c", 0, 0.5, 0.5], ["Zn", "8j", 0.0597, 0.2039, 0.5]]}}, "notes_on_the_results": {"notes": ["Another structure of this formula, one from Alexandria in space group C2/c, lies 48 meV per atom below the crystal. That structure has a formation energy of −0.374 eV per atom and 14.0 Å³ per atom, and is listed with 14 atoms in its primitive cell. On its own mesh of k-points, that structure's gap is zero in r²SCAN.", "The relaxed crystal is itself among the listed phases, one built by analogy with a form of Pd₂Hg₅.", "No lower state came from starting with parallel or opposed spins."]}, "run_times": {"relaxation_and_ground_state": ["The learned potential PET-MAD, first guess at the structure, which DFT may not use (14 atoms): 13 s on 4 vCPUs (AMD EPYC).", "r²SCAN single point, 8 runs (14 atoms): from 11 s (144 k-points, light settings) to 32 s (144 k-points, spin-polarised, light settings) on 4 vCPUs (Intel Xeon), summing to 2.6 min.", "r²SCAN single point, 3 runs (28 atoms, 72 k-points, spin-polarised, light settings): 17 to 22 s each on 16 vCPUs (Intel Xeon), summing to 59 s.", "r²SCAN relaxation, 2 runs (14 atoms): 12 s (180 k-points, 5 steps) and 13 s (450 k-points, 4 steps) on 16 vCPUs (Intel Xeon).", "r²SCAN single point with band energies (14 atoms, 224 k-points, bands at 133 k-points): 13 s on 16 vCPUs (Intel Xeon).", "Together these used 37 vCPU-minutes."]}}